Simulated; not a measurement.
{"formula": "C11H6AgNO4", "space_group": "P-1", "property": "orbital make-up of the electronic states", "method": {"name": "r²SCAN+rVV10, with Löwdin's projections of the states", "program": "our DFT code", "known_error": "In our tests on 61 crystals, our DFT code and VASP agreed within 0.05 eV on a centre and 1 point on a share nine times in ten, but another choice of orbitals often changes a share by 10 to 60% of itself, and typically moves a centre by 0.1 eV, or by 0.3 for an early metal's d and 0.7 for a metal's p."}, "notes": ["Our DFT code projects the states on free atoms' orbitals, made orthogonal by Löwdin's method, and our own script averages over energy, so counts and shares are approximate.", "A shell's centre is the mean energy of the middle 80% of its filled states, over all its element's atoms, and its marks are the means around their 10% and 90% points. Its count includes its share of the bonds, so a formally empty shell has one too.", "Energies are from the valence-band top, and states are counted down to −12 eV. A shell may have gaps between its marks, so its centre is a mean and needn't be a level. Weight in a distant band can pull a mark far out, and the centre too.", "The shares of the highest filled and the lowest empty state are means over any states that are degenerate with them. Those within 0.3 eV can differ, since a flatter band nearby can outweigh that state.", "The rest of the states lies in shells that aren't named, such as most elements' outer s, or in no orbital, as between the atoms. Most metals' empty p shells aren't projected on, so their neighbours' counts and shares take in part of that weight.", "The remaining notes are on the crystal's structure and ground state.", "r²SCAN+rVV10 puts Cu's and Ag's filled d levels too high, so such a compound's gap is typically 0.6 to 1.1 eV too narrow, and can close."], "caution": "Some of these results are doubtful; see the notes after them.", "values": {"filled_shells": {"Ag 4d": {"electrons_per_atom": 9.9, "centre_eV": -1.43, "lower_mark_eV": -3.0, "upper_mark_eV": -0.2}, "C 2p": {"electrons_per_atom": 2.5, "centre_eV": -5.24, "lower_mark_eV": -9.4, "upper_mark_eV": -1.5}, "O 2p": {"electrons_per_atom": 4.6, "centre_eV": -3.97, "lower_mark_eV": -7.8, "upper_mark_eV": -1.0}, "N 2p": {"electrons_per_atom": 3.4, "centre_eV": -4.42, "lower_mark_eV": -8.5, "upper_mark_eV": -0.7}, "H 1s": {"electrons_per_atom": 0.6, "centre_eV": -6.14, "lower_mark_eV": -10.1, "upper_mark_eV": -3.4}}, "shares_within_0.3_eV_of_the_valence_band_top_percent": {"Ag 4d": 44, "O 2p": 21, "C 2p": 21, "N 2p": 9, "the rest": 5}, "shares_within_0.3_eV_of_the_conduction_band_bottom_percent": {"C 2p": 77, "N 2p": 11, "O 2p": 7, "Ag 4d": 1, "the rest": 4}, "shares_of_the_highest_filled_state_percent": {"Ag 4d": 40, "O 2p": 32, "C 2p": 16, "N 2p": 7, "the rest": 3}, "shares_of_the_lowest_empty_state_percent": {"C 2p": 78, "N 2p": 12, "O 2p": 6, "Ag 4d": 1, "the rest": 4}}, "structure": {"cell": {"a": 6.392, "b": 8.784, "c": 9.146, "alpha": 78.32, "beta": 73.16, "gamma": 67.46}, "sites": [["Ag", "2i", 0.1298, 0.3946, 0.2893], ["C", "2i", 0.0167, 0.7416, 0.3906], ["C", "2i", 0.1315, 0.7547, 0.2212], ["C", "2i", 0.1981, 0.0185, 0.2342], ["C", "2i", 0.2007, 0.8919, 0.1474], ["C", "2i", 0.2386, 0.6419, 0.9905], ["C", "2i", 0.2649, 0.5116, 0.9111], ["C", "2i", 0.2813, 0.9041, 0.9902], ["C", "2i", 0.3029, 0.7791, 0.907], ["C", "2i", 0.3474, 0.5192, 0.7542], ["C", "2i", 0.3889, 0.7832, 0.7456], ["C", "2i", 0.4095, 0.6556, 0.6706], ["O", "2i", 0.1208, 0.6205, 0.4726], ["O", "2i", 0.1789, 0.1488, 0.5671], ["O", "2i", 0.1869, 0.1588, 0.173], ["O", "2i", 0.2205, 0.9625, 0.3747], ["N", "2i", 0.1522, 0.6343, 0.1458], ["H", "2i", 0.206, 0.0511, 0.4387], ["H", "2i", 0.2194, 0.4061, 0.976], ["H", "2i", 0.3301, 1.0102, 0.9312], ["H", "2i", 0.3698, 0.4179, 0.6937], ["H", "2i", 0.4282, 0.8911, 0.6821], ["H", "2i", 0.4705, 0.6604, 0.5471]], "relaxed_in": "r²SCAN+rVV10", "starting_structure": "a measured one from the Crystallography Open Database"}, "ground_state": {"method": "r²SCAN+rVV10", "program": "our DFT code", "energy_above_hull_meV_per_atom": 232, "magnetic_order": "none"}, "notes_on_the_results": {"notes": ["What a shell has below the lowest energy that is counted, as in the 2s bands of N, O and F, is left out, so its count can be short. That limit may run through a band here, so the marks and centres of H 1s may depend on it."]}, "run_times": {"this_property": ["Our DFT code, r²SCAN+rVV10 single point with density of states (46 atoms, 45 k-points, 490-point k-mesh for the density of states): 1.9 min on 16 vCPUs (AMD EPYC)."]}}